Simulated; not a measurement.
{"formula": "Fr3OsO4", "space_group": "I4/mmm", "property": "magnetocrystalline anisotropy and orbital moments", "method": {"name": "r²SCAN with spin–orbit coupling", "program": "dft", "known_error": "Our tests hardly cover such a crystal, and so don't give its error."}, "notes": ["These values belong to the calculated collinear order, which may well not be the real one, and another order would have others.", "With 4d and 5d ions we have set three insulators against measurements, whose sizes are uncertain by a factor of two or three. For SrRu₂O₆ and NaOsO₃ r²SCAN gave the measured easy axis, but a smaller size, by up to about five times, or fifteen with canting left out. For (NH₄)₂ReF₆, with rubidium standing in for its ammonium, it gave about twice the size that a powder's susceptibility suggests, and the other sign.", "The finest k-mesh has 144 points, with a smearing of 0.05 eV.", "The anisotropy is for 0 K, and includes the dipolar energy.", "The remaining notes are on the crystal's structure and ground state.", "Nearly all the compounds of Fr from which the hull is built are copies of like elements' compounds, so a missing competing phase is likelier than usual.", "The magnetic orders were compared without spin–orbit coupling, which is strong on Os, and can change which is lowest.", "r²SCAN can choose the wrong magnetic order, or give one to a crystal that really has none."], "caution": "Some of these results are doubtful; see the notes after them.", "structure": {"cell": {"a": 6.97, "c": 8.128}, "sites": [["Fr", "2a", 0, 0, 0], ["Fr", "4d", 0, 0.5, 0.25], ["Os", "2b", 0, 0, 0.5], ["O", "8h", 0.3133, 0.3133, 0]], "relaxed_in": "r²SCAN", "starting_structure": "a guess, made by putting other elements into another crystal's structure, with its cell estimated from like compounds, by learned potentials and a fit to DFT's volumes"}, "values": {"spin_magnetisation_T": 0.06}, "ground_state": {"method": "r²SCAN", "program": "dft", "energy_above_hull_meV_per_atom": 0, "magnetic_order": "ferromagnetic", "kind_of_order_is_decided_in_this_method": false}, "notes_on_the_results": {"notes": ["These values may be far off, even in sign, since it is an insulator whose Os has 2 of one spin's d orbitals, and 1 of the other's, over 80% full.", "The anisotropy is from self-consistent runs with spin–orbit coupling, since second variation fails for it. In r²SCAN, without the coupling, the spin moments within atomic spheres are Os 0.34; O 0.21 and −0.03 μB. Without spin–orbit coupling, and on a rough k-mesh, the gap is about 0.3 eV. With the coupling, the narrowest in the self-consistent runs is 0.25 eV.", "The easiest direction comes out as c. Spins along [110] cost 1.03 meV per magnetic atom more, and along [1 −1 0], the hardest, 1.09. The barrier between the first two is K = 0.84 MJ/m³. The order has less symmetry than the crystal, and these directions are for one of its domains.", "No orbital moments are given, since they come from second variation, which fails for this crystal.", "The anisotropy field 2|K|/M would be 35.7 T and the hardness 17.39, but no field, magnetic hardness or energy product is given as a value where μ₀M is under 0.2 T.", "The remaining notes are on the crystal's structure and ground state.", "The magnetic order is undecided, since the lowest states are too close to rank with confidence.", "A distortion to a lower symmetry shifts atoms by up to 0.07 Å, which is averaged out in the structure that is given.", "Without a U, the gap in r²SCAN of a compound with moments on an open d shell can be several times too narrow."]}, "run_times": {"this_property": ["r²SCAN single point with force-theorem magnetic anisotropy, stopped by an error (16 atoms, 63 k-points, spin-polarised): 24 s on 16 vCPUs (AMD EPYC).", "r²SCAN single point (16 atoms, 63 k-points, spin-polarised): 1.8 min on 4 vCPUs (Intel Xeon).", "pymatgen, Ewald sums of magnetic dipoles: 1 s on 4 vCPUs (AMD EPYC).", "r²SCAN+SOC single point, 6 runs (16 atoms): from 2.6 min (63 k-points) to 11 min (144 k-points) on 16 vCPUs (Intel Xeon), summing to 41 min.", "Together these used 11 vCPU-hours."]}}